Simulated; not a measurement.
{"formula": "Rb3KAu6S5", "space_group": "P31m", "property": "Mössbauer parameters", "of": {"nucleus": "197Au"}, "method": {"name": "r²SCAN+rVV10", "program": "dft", "known_error": "Those of linear gold(I) were 11 to 38% too small, and those of square-planar gold(III) up to 1.9 mm/s off, most of all where the measured one is near zero."}, "notes": ["Spin–orbit coupling is left out, which can move the gradients at and beside Au. In our tests it moved some heavy elements' by next to nothing, and Bi's in Bi₂Se₃ by over half.", "The line was fitted to shifts from −1.47 to +2.45 mm/s, so one outside that range may be further off.", "The remaining notes are on the crystal's structure and ground state.", "The gap in r²SCAN+rVV10 is typically 20 to 30% too narrow, by our tests."], "values": {"sites": {"Au": {"isomer_shift_mm_per_s": null, "quadrupole_splitting_mm_per_s": -5.65, "Vzz_1e21_V_per_m2": -53.2, "asymmetry": 0.11, "Vzz_axis": "towards a neighbouring S"}}}, "structure": {"cell": {"a": 10, "c": 4.896}, "sites": [["Rb", "3c", 0.406, 0, 0], ["K", "1a", 0, 0, 0.3145], ["Au", "6d", 0.1722, 0.725, 0.524], ["S", "2b", "1/3", "2/3", 0.274], ["S", "3c", 0.7646, 0, 0.7773]], "relaxed_in": "r²SCAN+rVV10", "starting_structure": "a calculated one, made by putting other elements into a structure from the Materials Project or the Crystallography Open Database and relaxing it with the learned potential PET-OMat"}, "ground_state": {"method": "r²SCAN+rVV10", "program": "dft", "energy_above_hull_meV_per_atom": 24, "magnetic_order": "none"}, "notes_on_the_results": {"notes": ["The parameters are for atoms at rest. Velocities are for the γ ray of 77.3 keV. The splitting has the sign of eQVzz, for the ground level's tabulated quadrupole moment Q of +547 mb (Stone, IAEA, INDC(NDS)-0833, 2021).", "At Au the isomer shift comes out as +3.08 mm/s.", "By Löwdin's projections in the DFT code, Au's d orbitals hold 9.69 electrons, and dxy + dx²−y² − (dxz + dyz)/2 − dz² is +0.26, with z along the axis of Vzz. These counts move charge from anions to cations, so they compare only between sites with like neighbours, and to about 0.03 electron. A positive imbalance makes Vzz more positive, but uneven p orbitals, which aren't counted, often outweigh it.", "The isomer shift is against a source in Pt, from the density at the nucleus by a straight line that is fitted to the measured shifts of 12 sites. It misses those by nearly a fifth of their range, so the shift isn't given as a value."]}, "run_times": {"this_property": ["r²SCAN+rVV10 single point with electric field gradients (15 atoms, 128 k-points): 40 s on 4 vCPUs (Intel Xeon).", "r²SCAN+rVV10 single point (15 atoms, 128 k-points): 97 s on 4 vCPUs (Intel Xeon).", "Together these used 9.1 vCPU-minutes."]}}